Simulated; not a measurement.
{"formula": "NiZr2S4", "space_group": "Cm", "property": "relaxed structure and formation energy", "method": {"name": "r²SCAN", "program": "dft", "known_error": "On compounds other than oxides and halides in our tests, it missed measured formation enthalpies by 0.06 eV per atom and volumes by 1.6% on average. Its competing phases and elements may have used one too. Put on one zero, their energies agreed within 0.13 meV per atom in nine of ten, but about one magnetic run in fifty ended in another state."}, "notes": ["A learned potential took the relaxation's first steps, and DFT finished it. No distortion of lower symmetry was looked for, except any that an order of spins or orbitals brings, so the crystal may be unstable against one.", "The hull is built from a list of measured and predicted phases of these elements, in the same method. Most of those were relaxed by a learned potential and then loosely by DFT, which in a few left the potential's cell as it was.", "In our tests the cohesive energies of 22 transition metals missed by 0.4 eV per atom on average, and a compound carries its elements' errors in proportion.", "A label such as Zr1 counts that element's sites, in the structure's order.", "The relaxed crystal is itself among the listed phases, one from the Materials Project."], "caution": "Some of these results are doubtful; see the notes after them.", "values": {"formation_energy_eV_per_atom": -1.567, "energy_above_hull_meV_per_atom": 0, "cohesive_energy_eV_per_atom": 5.55, "band_gap_eV": 0.18, "gap_is_direct": true, "least_direct_gap_eV": 0.18, "density_g_per_cm3": 4.53, "volume_Å3_per_atom": 19.36, "magnetic_order": "none", "dimensions_of_bonding": 3, "is_polar": true, "nearest_neighbours_Å": {"Ni–S": 2.19, "Zr–S": 2.54}, "neighbours": {"Ni": "4 S (2 at 2.19, 1 at 2.22 and 1 at 2.29 Å) and 3 Zr at 2.91 Å [NiS₄ tetrahedron, angles 104 to 115°]", "Zr1": "6 S at 2.54 to 2.60 Å and 1 Ni at 2.91 Å [ZrS₆ octahedron]", "Zr2": "6 S (1 at 2.57, 4 at 2.59 and 1 at 2.64 Å) and 2 Ni at 2.91 Å [ZrS₆ octahedron]", "S1 and S4": "1 Ni at 2.22 to 2.29 Å and 3 Zr at 2.58 to 2.64 Å", "S2": "3 Zr (1 at 2.54 and 2 at 2.59 Å)", "S3": "2 Ni at 2.19 Å (115° apart) and 3 Zr (1 at 2.57 and 2 at 2.60 Å)"}, "shortest_distances_of_other_pairs_Å": {"Zr–Zr": 3.59, "Ni–Ni": 3.69}, "lowest_mixture_of_other_formulas": [{"formula": "Ni2Zr3S6", "space_group": "R3", "share_of_atoms": 0.786, "formation_energy_eV_per_atom": -1.502, "structure_is_from": "our own calculations"}, {"formula": "ZrS2", "space_group": "P-3m1", "share_of_atoms": 0.214, "formation_energy_eV_per_atom": -1.793, "structure_is_from": "the Materials Project"}], "energy_above_that_mixture_meV_per_atom": -3}, "structure": {"cell": {"a": 13.239, "b": 3.687, "c": 6.316, "beta": 118.49}, "sites": [["Ni", "2a", 0, 0, 0], ["Zr", "2a", 0.1767, 0, 0.8499], ["Zr", "2a", 0.6725, 0, 0.3342], ["S", "2a", 0.0494, 0, 0.3883], ["S", "2a", 0.3019, 0, 0.3035], ["S", "2a", 0.5443, 0, 0.8753], ["S", "2a", 0.8029, 0, 0.807]], "relaxed_in": "r²SCAN", "before_relaxation": {"source": "a calculated one from the Materials Project", "space_group": "Cm", "cell": {"a": 13.231, "b": 3.687, "c": 6.314, "beta": 118.44}, "sites": [["Ni", "2a", 0, 0, 0], ["Zr", "2a", 0.177, 0, 0.8499], ["Zr", "2a", 0.6724, 0, 0.3338], ["S", "2a", 0.0494, 0, 0.3882], ["S", "2a", 0.3019, 0, 0.3032], ["S", "2a", 0.5444, 0, 0.8749], ["S", "2a", 0.803, 0, 0.8065]]}}, "notes_on_the_results": {"notes": ["With a gap as narrow as this crystal's, r²SCAN can put the wrong valley lowest, as it does in Ge.", "Through its 4 S, Ni shares edges with 3 Zr, and corners with 2 Ni (Ni–S–Ni 115°) and 6 Zr. Through its 6 S, Zr1 shares edges with 1 Ni and 6 Zr, and corners with 5 Ni. Through its 6 S, Zr2 shares edges with 2 Ni and 6 Zr, and a corner with 1 Ni.", "The formation energy is relative to ferromagnetic fcc Ni, ω-Zr (lower in r²SCAN than its usual form) and orthorhombic S₈.", "Learned potentials relaxed some other structures of this formula and put them higher, and DFT didn't calculate them. The nearest is in space group C2/m, and is estimated to lie about 90 meV per atom higher.", "No lower state came from starting with parallel spins.", "The band gap is direct, at Γ.", "In r²SCAN, a gap as narrow as this crystal's is often half the real one, or less."]}, "run_times": {"relaxation_and_ground_state": ["r²SCAN single point, 6 runs (7 atoms): from 12 s (64 k-points, spin-polarised) to 28 s (360 k-points) on 4 vCPUs (AMD EPYC), summing to 1.8 min.", "r²SCAN relaxation (7 atoms, 288 k-points, 6 steps): 15 s on 16 vCPUs (AMD EPYC).", "r²SCAN single point with band energies (7 atoms, 200 k-points, bands at 241 k-points): 9 s on 16 vCPUs (AMD EPYC).", "r²SCAN single point with band energies (7 atoms, 200 k-points, bands at 12 k-points): 21 s on 4 vCPUs (AMD EPYC).", "Together these used 15 vCPU-minutes."]}}